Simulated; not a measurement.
{"formula": "Ti2Mn2Ir2GaSi", "space_group": "P-4m2", "property": "magnetic moments under pressure", "method": {"name": "r²SCAN, from cells of slightly less and more volume with the shape and atoms relaxed, at 0 K", "program": "dft", "known_error": "In our tests of r²SCAN on three strongly magnetic metals, the net moment's fall with pressure was within 12% of the measured one in two of them, but three times too small in YFe₂, and in 29 crystals whose d ln m/d ln V was 1 or more, another meta-GGA found no magnetic order in half, and typically differed by a factor of two in the rest."}, "notes": ["The values leave out spin–orbit coupling.", "The remaining notes are on the crystal's structure and ground state.", "r²SCAN can give a metal moments that are too large, or that the real one lacks, and can choose the wrong order."], "caution": "Some of these results are doubtful; see the notes after them.", "structure": {"cell": {"a": 4.194, "c": 6.001}, "sites": [["Ti", "1a", 0, 0, 0], ["Ti", "1c", 0.5, 0.5, 0.5], ["Mn", "2g", 0, 0.5, 0.2548], ["Ir", "2g", 0, 0.5, 0.7428], ["Ga", "1b", 0.5, 0.5, 0], ["Si", "1d", 0, 0, 0.5]], "relaxed_in": "r²SCAN", "starting_structure": "a calculated one from the Open Quantum Materials Database"}, "values": {"log_moment_slope_with_log_volume": 2.56, "hydrostatic_bulk_modulus_GPa": 225}, "ground_state": {"method": "r²SCAN", "program": "dft", "energy_above_hull_meV_per_atom": 100, "magnetic_order": "antiferromagnetic"}, "notes_on_the_results": {"notes": ["With 2% less and more volume (steps of 0.02 in ln V), and the shape and atoms relaxed, in the same magnetic order, the pressure changes by +4.72 and −4.29 GPa, which is a bulk modulus of 225 GPa. Each 1% of volume changes a by 0.31% and c by 0.37%.", "The integral of the spin density's size, which is 0.24 μB per atom, changes by −4.97% when squeezed and by +5.29% when stretched, so d ln m/d ln V is 2.56.", "Its elastic constants didn't settle whether the structure is mechanically stable, and these results are for it with its symmetry kept.", "The remaining notes are on the crystal's structure and ground state.", "In its magnetic order, a distortion shifts atoms by up to 0.10 Å, which is averaged out in the structure that is given."]}, "run_times": {"this_property": ["r²SCAN relaxation in a fixed cell, 9 runs (32 atoms, 216 k-points, spin-polarised): from 5.2 min (4 steps) to 11 min (9 steps) on 16 vCPUs (AMD EPYC), summing to 72 min."]}}